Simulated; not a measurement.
{"formula": "Hg", "space_group": "P6/mmm", "property": "relaxed structure and formation energy", "method": {"name": "r²SCAN", "program": "our DFT code", "known_error": "On elements in our tests, it missed measured volumes by 1.5% on average. Its competing phases and elements may have used one too. Put on one zero, their energies agreed within 0.13 meV per atom in nine of ten, but about one magnetic run in fifty ended in another state."}, "notes": ["A learned potential took the relaxation's first steps, and DFT finished it. No distortion of lower symmetry was looked for, except any that an order of spins or orbitals brings, so the crystal may be unstable against one.", "The values with spin–orbit coupling rest on a further run, with no atom moved. All the others leave it out. In our tests on six compounds, our DFT code and VASP differed by 0.01 eV per atom on average in the coupling's effect on the formation energy.", "The hull is built from a list of measured and predicted phases of these elements, in the same method. Most of those were relaxed by a learned potential and then loosely by DFT, which in a few left the potential's cell as it was.", "The states at the Fermi level are averaged over about 0.1 eV.", "A label such as Hg1 counts that element's sites, in the structure's order."], "values": {"formation_energy_eV_per_atom": -0.004, "cohesive_energy_eV_per_atom": 0.47, "band_gap_eV": 0.0, "states_at_fermi_level_per_eV_per_atom": 0.15, "unenhanced_sommerfeld_coefficient_mJ_per_K2_per_mol_of_atoms": 0.36, "density_g_per_cm3": 12.31, "volume_Å3_per_atom": 27.06, "magnetic_order": "none", "formation_energy_with_spin_orbit_eV_per_atom": 0.027, "band_gap_with_spin_orbit_eV": 0.0, "states_at_fermi_level_with_spin_orbit_per_eV_per_atom": 0.16, "dimensions_of_bonding": 3, "is_polar": false, "nearest_neighbours_Å": {"Hg–Hg": 3.14}, "neighbours": {"Hg1": "14 Hg (2 at 3.17 and 12 at 3.52 Å)", "Hg2": "11 Hg (3 at 3.14, 2 at 3.17 and 6 at 3.52 Å)"}}, "measured": ["Measured on Hg (α, R-3m): Sommerfeld coefficient 1.79 mJ/(K²·mol of atoms).", "Measured on Hg (α (trigonal), R-3m): Sommerfeld coefficient 1.81 mJ/(K²·mol of atoms).", "Measured on Hg (solid, R-3m): band gap 0 eV (a metal, no gap).", "Measured on Hg (solid): band gap 0 eV (a metal, no gap).", "Measured on Hg (solid, R-3m): cohesive energy 0.69 eV per atom.", "Measured on Hg (solid, R-3m): cohesive energy 0.694 eV per atom (sublimation energy).", "Measured on Hg (solid, R-3m): cohesive energy 68 kJ/mol.", "Measured on Hg (rhombohedral A10, R-3m): density 14.193 g/cm³ (234 K).", "Measured on Hg (rhombohedral, R-3m): density 14.26 g/cm³.", "Measured on Hg (solid, R-3m): density 14.19 g/cm³ (frozen solid).", "Measured on Hg (P21/c): volume 45.13 Å³/atom (diffraction)."], "structure": {"cell": {"a": 5.439, "c": 3.169}, "sites": [["Hg", "1a", 0, 0, 0], ["Hg", "2d", "1/3", "2/3", 0.5]], "relaxed_in": "r²SCAN", "before_relaxation": {"source": "a calculated one from the Materials Project", "space_group": "P6/mmm", "cell": {"a": 5.467, "c": 3.185}, "sites": [["Hg", "1a", 0, 0, 0], ["Hg", "2d", "1/3", "2/3", 0.5]]}}, "notes_on_the_results": {"notes": ["The formation energy is relative to solid Hg.", "Another structure of this formula, one from the Materials Project in space group I4/mmm, lies 2 meV per atom below the crystal, which counts as a tie, and has nearly the same volume.", "The relaxed crystal is itself among the listed phases, one from the Materials Project, and the Materials Project or the COD lists a sample in its space group.", "No lower state came from starting with parallel spins."]}, "run_times": {"relaxation_and_ground_state": ["Our DFT code, r²SCAN single point, 3 runs (3 atoms): from 3 s (539 k-points, light settings) to 5 s (539 k-points, spin-polarised, light settings) on 4 vCPUs (AMD EPYC), summing to 13 s.", "Our DFT code, r²SCAN relaxation (3 atoms, 588 k-points, 5 steps): 8 s on 4 vCPUs (AMD EPYC).", "Our DFT code, r²SCAN relaxation (3 atoms, 3,024 k-points, 6 steps): 7 s on 16 vCPUs (AMD EPYC).", "Our DFT code, r²SCAN single point with band energies (3 atoms, 588 k-points, bands at 223 k-points): 7 s on 4 vCPUs (AMD EPYC).", "Our DFT code, r²SCAN single point with density of states (3 atoms, 2,178 k-points): 9 s on 4 vCPUs (AMD EPYC).", "Our DFT code, r²SCAN+SOC single point with density of states (3 atoms, 2,178 k-points): 11 s on 16 vCPUs (AMD EPYC).", "Together these used 7.3 vCPU-minutes."]}}